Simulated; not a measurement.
{"formula": "Rb2ZnSn", "space_group": "Cmcm", "property": "effective masses", "method": {"name": "r²SCAN without spin–orbit coupling or phonons, as the bare bands' conductivity masses, averaged over each edge's carriers at 300 K", "program": "The DFT code and BoltzTraP2 26.3.1", "known_error": "In our tests against HSE06 with spin–orbit coupling, r²SCAN's mean masses were 8% off for the electrons of 12 semiconductors and 13% off for the holes of nine, which were mostly too light."}, "notes": ["A carrier's mass is the harmonic mean over directions.", "The distance to the next band is the least at one k-point, among the states within 0.1 eV of the edge.", "Coordinates of k are in the reciprocal axes of the conventional cell."], "structure": {"cell": {"a": 11.403, "b": 8.259, "c": 6.721}, "sites": [["Rb", "8g", 0.1665, 0.3455, 0.25], ["Zn", "4a", 0, 0, 0], ["Sn", "4c", 0, 0.7623, 0.25]], "relaxed_in": "r²SCAN", "starting_structure": "a calculated one, made by putting other elements into a structure from the Materials Project or the Crystallography Open Database and relaxing it with the learned potential PET-OMat"}, "values": {"electron_mass_mₑ": 0.83, "electron_masses_by_direction_mₑ": {"along a": 0.6, "along c": 0.91, "along b": 1.2}, "electron_density_of_states_mass_mₑ": 1.1, "effective_density_of_conduction_states_at_300_K_per_cm3": 2.8e+19, "conduction_bottom_at": "Γ", "distance_to_the_next_conduction_band_eV": 0.29, "hole_mass_mₑ": 1.2, "hole_masses_by_direction_mₑ": {"along a": 0.88, "along c": 1.0, "along b": 3.3}, "hole_density_of_states_mass_mₑ": 1.5, "effective_density_of_valence_states_at_300_K_per_cm3": 4.4e+19, "valence_top_at": "zone-boundary point k = (1, 0, 0)", "distance_to_the_next_valence_band_eV": 0.53}, "ground_state": {"method": "r²SCAN", "program": "dft", "energy_above_hull_meV_per_atom": 0, "magnetic_order": "none"}, "notes_on_the_results": {"notes": ["The remaining notes are on the crystal's structure and ground state.", "At its size, the gap in r²SCAN is typically 20 to 40% too narrow, by our tests, and can be under half the real one."]}, "run_times": {"this_property": ["r²SCAN single point with band energies, 2 runs (8 atoms, 72 k-points): 10 s (bands at 1 k-point) and 13 s (bands at 36 k-points) on 4 vCPUs (AMD EPYC).", "r²SCAN single point with band energies, 4 runs (8 atoms, 72 k-points): from 10 s (bands at 214 k-points) to 19 s (bands at 320 k-points) on 16 vCPUs, summing to 54 s.", "BoltzTraP2, band interpolation and Boltzmann transport (8 atoms, 6 bands, 465 irreducible k-points): 4 s on 4 vCPUs (Intel Xeon).", "Together these used 16 vCPU-minutes."]}}